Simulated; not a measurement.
{"formula": "Y2VIr4Si3", "space_group": "P-4m2", "property": "magnetic ordering temperature, exchange couplings and magnons", "method": {"name": "r²SCAN linear response, with a classical Monte Carlo", "program": "The DFT code and UppASD 6.0.2"}, "notes": ["The spins are turned slightly, with all the electrons free to relax, and the energy is mapped on E = −Σ J e·e over pairs of unit vectors, so a positive J favours parallel spins.", "The model leaves out anisotropy, which can hold a collinear order against a small gain.", "The Curie–Weiss temperature is much rougher than an ordering temperature, and can have the wrong sign where couplings compete.", "A coupling's neighbours are the number of such pairs that an atom of its first site has, on average.", "The values leave out spin–orbit coupling.", "The remaining notes are on the crystal's structure and ground state.", "r²SCAN can give a metal moments that are too large, or that the real one lacks, and can choose the wrong order."], "caution": "Some of these results are doubtful; see the notes after them.", "values": {"curie_temperature_K": null, "mean_field_temperature_K": null, "curie_weiss_temperature_K": 159, "model_keeps_the_order": false, "magnon_bandwidth_meV": null, "mean_spins_with_what_they_induce_μB": {"V": 1.26}, "chief_couplings": [{"pair": "V–V", "distance_Å": 4.07, "neighbours": 4, "J_meV": 13.1}, {"pair": "V–V", "distance_Å": 5.76, "neighbours": 4, "J_meV": -0.5}, {"pair": "V–V", "distance_Å": 8.14, "neighbours": 4, "J_meV": -1.5}, {"pair": "V–V", "distance_Å": 10.12, "neighbours": 2, "J_meV": 1.8}, {"pair": "V–V", "distance_Å": 10.91, "neighbours": 8, "J_meV": -0.7}, {"pair": "V–V", "distance_Å": 12.21, "neighbours": 4, "J_meV": -1.4}]}, "structure": {"cell": {"a": 4.07, "c": 10.118}, "sites": [["Y", "2g", 0, 0.5, 0.2532], ["V", "1a", 0, 0, 0], ["Ir", "1c", 0.5, 0.5, 0.5], ["Ir", "1d", 0, 0, 0.5], ["Ir", "2g", 0, 0.5, 0.8637], ["Si", "1b", 0.5, 0.5, 0], ["Si", "2g", 0, 0.5, 0.628]], "relaxed_in": "r²SCAN", "starting_structure": "a calculated one from the Alexandria database"}, "ground_state": {"method": "r²SCAN", "program": "dft", "energy_above_hull_meV_per_atom": 0, "magnetic_order": "ferromagnetic", "kind_of_order_is_decided_in_this_method": false}, "notes_on_the_results": {"notes": ["In this calculation it is a metal.", "All of one atom's couplings add up to: V +41.2 meV. The model fades them out between 12 and 24 Å, and each sum is of the faded ones, though the chief couplings are given whole.", "Cooled in UppASD, the model ends in a spiral with a period of about 18 Å, 0.32 meV per spin below this order. That gain is 1.5% of the cooled state's energy. In that state the V–V pairs at 10.12 Å that are parallel in this order have a mean cosine of −1.00, and the V–V pairs at 10.91 Å that are parallel in this order have a mean cosine of −0.90.", "In a classical Monte Carlo (UppASD) the cooled state orders at 38 K, against 161 K in mean field. Since that state isn't the collinear order that was calculated, neither of its temperatures is given as a value. Couplings from small turns may not hold so far from the calculated order, so they suggest only that turning some spins would lower it.", "The response is on a k-mesh of 576 points, with a smearing of 0.1 eV.", "A metal's distant couplings converge slowly. In our test on 142 metals of up to 16 atoms, by the force theorem, a k-mesh 1.5 times as fine, with the couplings faded out by 36 Å, changed the mean-field temperature by a median 1%. It changed those stiffnesses and magnon speeds that we would give as values by a median 3%, and one in ten by over 14%, and it reversed the order's stability against small turns in 9 of the metals.", "The remaining notes are on the crystal's structure and ground state.", "The magnetic order is undecided, since the lowest states are too close to rank with confidence."]}, "run_times": {"this_property": ["r²SCAN single point (10 atoms, 100 k-points, spin-polarised, light settings): 10 s on 4 vCPUs (AMD EPYC).", "r²SCAN single point with exchange couplings (10 atoms, 576 k-points, spin-polarised): 7.0 min on 16 vCPUs (Intel Xeon).", "UppASD, classical Heisenberg Monte Carlo temperature scan with the model's ground state (1 spin and 180 couplings per cell, supercells of some thousands of spins): 8.0 min on 2 vCPUs (AMD EPYC).", "Together these used 2.2 vCPU-hours."]}}